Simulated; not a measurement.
{"formula": "MgNi4Sb", "space_group": "F-43m", "property": "Bader charges", "method": {"name": "r²SCAN, with Bader's analysis of the density", "program": "our DFT code", "known_error": "In our tests on over 100 crystals, our DFT code's and VASP's mean charges of an element differed by 0.01 e in the median, and by about 0.3 e at most, in perchlorates, where our DFT code's match a calculation with all the electrons."}, "notes": ["A Bader charge is not an oxidation state: in a salt it's usually smaller, and in an alloy it also counts how the atoms share the space.", "Our own script averages the atoms' charges, and gives any maximum of the density on a bond between two like atoms of a non-metal or metalloid to those atoms.", "Electrons between the atoms, as in an electride, count as an atom's unless the density has a maximum there.", "The values leave out spin–orbit coupling."], "structure": {"cell": {"a": 6.807}, "sites": [["Mg", "4a", 0, 0, 0], ["Ni", "16e", 0.6251, 0.6251, 0.6251], ["Sb", "4c", 0.25, 0.25, 0.25]], "relaxed_in": "r²SCAN", "starting_structure": "a calculated one from the Alexandria database"}, "values": {"mean_charges_e": {"Mg": 1.63, "Ni": -0.39, "Sb": -0.07}, "mean_basin_volumes_Å3": {"Mg": 5.3, "Ni": 13.2, "Sb": 20.9}}, "ground_state": {"method": "r²SCAN", "program": "our DFT code", "energy_above_hull_meV_per_atom": 146, "magnetic_order": "none"}, "run_times": {"this_property": ["Our DFT code, r²SCAN single point with Bader charges (6 atoms, 10×10×10 k-mesh): 23 s on 4 vCPUs (Intel Xeon)."]}}